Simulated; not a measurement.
{"formula": "La2ZnSi", "space_group": "Fm-3m", "property": "orbital make-up of the electronic states", "method": {"name": "r²SCAN, with Löwdin's projections of the states", "program": "our DFT code", "known_error": "In our tests on 61 crystals, our DFT code and VASP agreed within 0.05 eV on a centre and 1 point on a share nine times in ten, but another choice of orbitals often changes a share by 10 to 60% of itself, and typically moves a centre by 0.1 eV, or by 0.3 for an early metal's d and 0.7 for a metal's p."}, "notes": ["Our DFT code projects the states on free atoms' orbitals, made orthogonal by Löwdin's method, and our own script averages over energy, so counts and shares are approximate.", "A shell's centre is the mean energy of the middle 80% of its filled states, over all its element's atoms, and its marks are the means around their 10% and 90% points. Its count includes its share of the bonds, so a formally empty shell has one too.", "In our tests against measurement (in arXiv:1505.05245 and arXiv:2007.11150), r²SCAN put the d states of Zn and Cd 1.6 to 3.2 eV too high.", "Energies are from the Fermi level, and states are counted down to −12 eV, or −17 for La 5d, Zn 3d and Si 3p. A shell may have gaps between its marks, so its centre is a mean and needn't be a level. Weight in a distant band can pull a mark far out, and the centre too.", "Densities of states are of both spins, and are converged to about 5%, except beside narrow peaks and in dips. Those at the Fermi level are averaged over about 0.1 eV, so beside a steep edge they take in its tail.", "The rest of the states lies in shells that aren't named, such as most elements' outer s, or in no orbital, as between the atoms. Most metals' empty p shells aren't projected on, so their neighbours' counts and shares take in part of that weight.", "The d shell of La is wide enough to take in part of the neighbours' states, so its weight in the filled states and at the Fermi level can be too high.", "The f shell of La is empty in the free atom, so its count is mixed in from other states, and its weight in the filled states and at the Fermi level depends much on the projection."], "values": {"filled_shells": {"La 5d": {"electrons_per_atom": 2.4, "centre_eV": -2.0, "lower_mark_eV": -5.8, "upper_mark_eV": -0.3}, "La 4f": {"electrons_per_atom": 0.2, "centre_eV": -1.24, "lower_mark_eV": -3.9, "upper_mark_eV": -0.1}, "Zn 3d": {"electrons_per_atom": 9.9, "centre_eV": -7.48, "lower_mark_eV": -7.6, "upper_mark_eV": -7.4}, "Si 3p": {"electrons_per_atom": 2.9, "centre_eV": -1.92, "lower_mark_eV": -3.3, "upper_mark_eV": -1.1}}, "states_at_the_fermi_level_per_eV_per_atom": 0.56, "mean_states_per_eV_per_atom_in_ranges_from_the_fermi_level": {"−1.5 to 0 eV": 0.56, "−0.3 to 0 eV": 0.71, "0 to 0.3 eV": 0.5, "0 to 1.5 eV": 1.12}, "shares_at_the_fermi_level_percent": {"La 5d": 61, "La 4f": 11, "Si 3p": 8, "the rest": 19}, "states_at_the_fermi_level_per_eV_per_atom_of_its_element": {"La 5d": 0.68, "La 4f": 0.13, "Zn 3d": 0.004, "Si 3p": 0.19}}, "structure": {"cell": {"a": 7.446}, "sites": [["La", "8c", 0.25, 0.25, 0.25], ["Zn", "4a", 0, 0, 0], ["Si", "4b", 0.5, 0.5, 0.5]], "relaxed_in": "r²SCAN", "starting_structure": "a calculated one from the Alexandria database"}, "ground_state": {"method": "r²SCAN", "program": "our DFT code", "energy_above_hull_meV_per_atom": 112, "magnetic_order": "none"}, "notes_on_the_results": {"notes": ["Within 1.5 eV of the Fermi level the density of states, per eV and atom and averaged over about 0.1 eV, is highest (1.72) at the upper end of that range. Within 1.5 eV of the Fermi level it is lowest (0.12) at −0.85 eV.", "The remaining notes are on the crystal's structure and ground state.", "Another structure of this formula, one from Alexandria in space group P2_1/m, lies 98 meV per atom below the crystal."]}, "run_times": {"this_property": ["Our DFT code, r²SCAN single point with density of states (4 atoms, 8×8×8 k-mesh, 15×15×15 k-mesh for the density of states): 14 s on 4 vCPUs (Intel Xeon)."]}}